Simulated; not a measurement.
{"formula": "Ti5Mn4Ga", "space_group": "P4/mmm", "property": "plasma frequency and Fermi velocity", "method": {"name": "r²SCAN", "program": "The DFT code and BoltzTraP2 26.3.1", "known_error": "In our tests on 28 metals, its plasma frequencies missed the measured ones by 13% in the median and were mostly too high, most of all in the magnets Fe and FeSn, at 1.7 and 2.6 times the measured."}, "notes": ["BoltzTraP2 interpolated the bands from 366 irreducible k-points. The sums over the Fermi surface are at 300 K, without spin–orbit coupling. The plasma frequency is Drude's, unscreened. All electrons are taken to have one mean free path λ, which isn't calculated. Correlations that make electrons heavier are left out.", "These are the figures of the magnetic order that is given, and can change much with that order.", "The remaining notes are on the crystal's structure and ground state.", "r²SCAN can give a metal moments that are too large, or that the real one lacks, and can choose the wrong order."], "caution": "The crystal's structure or ground state is in some doubt; see the notes after the results.", "values": {"plasma_frequency_eV": 3.4, "rms_fermi_velocity_1e5_m_per_s": 3.03, "resistivity_times_mean_free_path_1e-16_ohm_m2": 14.3, "lowest_plasma_frequency_eV": 2.14, "highest_plasma_frequency_eV": 3.87, "resistivity_times_mean_free_path_along_best_axis_1e-16_ohm_m2": 10.8, "resistivity_times_mean_free_path_along_worst_axis_1e-16_ohm_m2": 39.6, "spin_polarisation_of_current_percent": -19}, "structure": {"cell": {"a": 3.04, "c": 15.146}, "sites": [["Ti", "1a", 0, 0, 0], ["Ti", "2g", 0, 0, 0.2037], ["Ti", "2g", 0, 0, 0.3896], ["Mn", "2h", 0.5, 0.5, 0.0989], ["Mn", "2h", 0.5, 0.5, 0.3011], ["Ga", "1d", 0.5, 0.5, 0.5]], "relaxed_in": "r²SCAN", "starting_structure": "a calculated one from the Alexandria database"}, "ground_state": {"method": "r²SCAN", "program": "dft", "energy_above_hull_meV_per_atom": 9, "magnetic_order": "ferrimagnetic", "kind_of_order_is_decided_in_this_method": false}, "notes_on_the_results": {"notes": ["The plasma frequency is 3.87 eV in the ab plane and 2.14 along c, with a root mean square of 3.40.", "The resistivity times λ is 10.8 × 10⁻¹⁶ Ω m² in the ab plane and 39.6 along c, with a harmonic mean of 14.3.", "The mean plasma frequency is 2.16 eV for the majority spin and 2.62 eV for the minority spin, which add in squares. In these sums the two spins have 0.14 and 0.53 states per eV and atom, with root-mean-square velocities of 4.17 and 2.63 × 10⁵ m/s. With one relaxation time, the current's spin polarisation is 19%, in favour of the minority spin.", "The remaining notes are on the crystal's structure and ground state.", "The magnetic order is undecided, since the lowest states are too close to rank with confidence."]}, "run_times": {"this_property": ["r²SCAN single point with band energies, 5 runs (10 atoms, 676 k-points, spin-polarised): from 17 s (bands at 144 k-points) to 36 s (bands at 320 k-points) on 16 vCPUs (AMD EPYC), summing to 2.3 min.", "BoltzTraP2, band interpolation and Boltzmann transport, 3 runs (10 atoms, 19 bands): from 5 s (63 irreducible k-points) to 7 s (366 irreducible k-points) on 4 vCPUs (AMD EPYC), summing to 18 s.", "Together these used 38 vCPU-minutes."]}}